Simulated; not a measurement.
{"formula": "Zr2MoO6", "space_group": "P-1", "property": "refractive index and optical absorption", "method": {"name": "r²SCAN+U by independent particles, moved to HSE06's gap, without excitons, local fields, phonons or spin–orbit coupling", "program": "dft", "known_error": "We have no test on magnets, and in our tests on 54 other crystals with direct gaps over 1.2 eV, it missed the refractive index measured below the gap by 3% on average."}, "notes": ["Those differ slightly, which adds to the error of any difference between the runs, and can by itself fail a check.", "In a magnet one shift for all transitions is crude, and those within an ion's own shell, which colour many such crystals, are missing.", "The onsets share the error of HSE06's gap. In our one test on a magnet of a 4d or 5d metal HSE06's gap was about 2 eV wider than the measured one, and in 44 magnetic insulators of 3d metals it missed by 0.7 eV on average.", "Coordinates of k are in the reciprocal axes of the conventional cell.", "The remaining notes are on the crystal's structure and ground state.", "The gap in r²SCAN+U may be too narrow, but a U on Mo or W can also open a gap in a crystal that is really a metal.", "r²SCAN+U can choose the wrong magnetic order, or give one to a crystal that really has none."], "caution": "Some of these results are doubtful; see the notes after them.", "structure": {"cell": {"a": 3.333, "b": 4.072, "c": 7.944, "alpha": 75.59, "beta": 78.69, "gamma": 89.79}, "sites": [["Zr", "2i", 0.3229, 0.3294, 0.3435], ["Mo", "1a", 0, 0, 0], ["O", "2i", 0.1163, 0.7931, 0.791], ["O", "2i", 0.2657, 0.7552, 0.4648], ["O", "2i", 0.4239, 0.7324, 0.1171]], "relaxed_in": "r²SCAN+U (U = 2.7 eV on Mo)", "starting_structure": "a calculated one from the Alexandria database"}, "values": {"refractive_index_at_long_wavelengths": 2.39, "electronic_permittivity": 5.72, "refractive_index_at_589_nm": 2.6, "refractive_index_at_589_nm_by_polarisation": {"at 30° from b": 2.36, "at 23° from c": 2.52, "at 13° from a": 2.92}, "birefringence_at_long_wavelengths": 0.301, "birefringence_at_589_nm": 0.566, "abbe_number": null, "onset_of_direct_absorption_at_1_per_μm_eV": 1.8, "onset_above_band_gap_eV": 0.03, "onset_of_direct_absorption_at_10_per_μm_eV": 3.53, "direct_absorption_at_589_nm_per_μm": 7.6, "efficiency_of_an_ideal_solar_cell_0.5_μm_thick_by_direct_absorption_percent": 22.2}, "ground_state": {"method": "r²SCAN+U", "program": "dft", "energy_above_hull_meV_per_atom": 74, "magnetic_order": "ferromagnetic", "kind_of_order_is_decided_in_this_method": false}, "notes_on_the_results": {"notes": ["Every transition is moved up by 0.27 eV, which makes the least direct gap 1.79 eV, as in HSE06. That is also its band gap, to within 0.02 eV.", "The transition across r²SCAN+U's least direct gap, at a point near k = (0.23, 0.13, −0.12), is weak: its Kane energy 2|p|²/m is 0.34 eV, as a mean over polarisations. No transition at that point up to 3.0 eV higher has a mean Kane energy of 1 eV.", "Some polarisation reaches 1 per μm at 1.79 eV, but from 2.71 to 3.19 eV none does, and only at 3.34 eV do they all. The first polarisation lies at 20° from a and the last at 36° from b, 56° apart. In between, the strongest absorption falls back to 0.43 per μm, at 3.00 eV.", "Up to 9 eV, the mean ε₂, smoothed, has peaks of 1.9 at 2.2 eV, 2.5 at 3.8 eV, 5.3 at 6.3 eV and 7.6 at 9.0 eV.", "Light of 589 nm lies above the direct gap, so the index there is the real part of a complex one, which we haven't tested and which can change fast with the wavelength. The mean index doesn't rise from 656 nm to 486, where it is 2.66 and 2.26, so it has no Abbe number.", "The mean indices, the absorption, its onsets and the efficiency are from n and k averaged over the three principal polarisations, whose permittivities are the eigenvalues of the complex tensor. The electronic permittivity is the mean of those eigenvalues in the static limit, and so needn't be the mean index squared. At 589 nm the three polarisations have indices of 2.36, 2.53 and 2.92, and coefficients 4πk/λ of 0.52, 0.89 and 21 per μm. The onsets that are given for single polarisations are for linear ones, which needn't be these. Where the polarisations differ much, a real film or powder can be far from their mean, depending on its grains' size and orientation.", "Sunlight (AM1.5G) offers 20.4 mA/cm² above the band gap of 1.77 eV, of which a film 500 nm thick on a mirror, with no reflection at its front, absorbs 16.5. With only the radiative loss of a perfect absorber with that gap, a film's efficiency would be 22.2%.", "A weaker band lies below the main absorption, and the onset at 1 per μm may be either's.", "HSE06 can hold up moments and open a false gap in a compound of a 4d or 5d metal that is really a metal, as many ruthenates and molybdates are.", "The remaining notes are on the crystal's structure and ground state.", "The magnetic order is undecided, since the lowest states are too close to rank with confidence.", "The gap depends on the order: in r²SCAN+U and on the same k-points, another state, with opposed spins and no net moment, has a gap that is 0.15 eV wider.", "A U works against bonds between atoms of Mo or W, and favours moments in their place: in our tests with r²SCAN, it removed the pairs of MoO₂'s measured structure, and took the real La₂Mo₂O₇ from 9 to 67 meV per atom above the hull. Here such atoms have moments and lie near enough to bond, so those moments, the structure and any gap may be false, and the crystal may seem more stable than it is."]}, "run_times": {"this_property": ["HSE06 single point with band energies (9 atoms, 80 k-points, bands at 7 k-points, spin-polarised): 24 s on 16 vCPUs (AMD EPYC).", "PBEsol+U single point, 2 runs (9 atoms, 32 k-points, spin-polarised): 6 s each on 4 vCPUs (AMD EPYC).", "PBEsol+U search for the lowest filling of the orbitals (9 atoms, 32 k-points, spin-polarised, light settings): 17 s on 4 vCPUs (AMD EPYC).", "HSE06 single point with band energies (9 atoms, 80 k-points, bands at 7 k-points, spin-polarised): 1.7 min on 16 vCPUs (AMD EPYC).", "r²SCAN+U single point with independent-particle optics, 2 runs (9 atoms, 384 k-points, spin-polarised): 29 s (1 k-point for the optics, 28 empty bands) and 2.4 min (40 empty bands) on 16 vCPUs (AMD EPYC).", "Together these used 81 vCPU-minutes."]}}